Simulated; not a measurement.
{"formula": "BaScPd2Ga2", "space_group": "P-3m1", "property": "relaxed structure and formation energy", "method": {"name": "r²SCAN", "program": "dft", "known_error": "On alloys and other crystals with few anions or none in our tests, it missed measured formation enthalpies by 0.05 eV per atom and volumes by 1.5% on average. Its competing phases and elements may have used any of our builds. Put on one zero, their energies agreed within 0.13 meV per atom in nine of ten, but about one magnetic run in fifty ended in another state."}, "notes": ["A learned potential took the relaxation's first steps, and DFT finished it. No distortion of lower symmetry was looked for, except any that an order of spins or orbitals brings, so the crystal may be unstable against one.", "The hull is built from a list of measured and predicted phases of these elements, in the same method. Most of those were relaxed by a learned potential and then loosely by DFT, which in a few left the potential's cell as it was.", "In our tests the cohesive energies of 22 transition metals missed by 0.4 eV per atom on average, and a compound carries its elements' errors in proportion.", "The states at the Fermi level are averaged over about 0.1 eV.", "Our list of phases has no other structure of this formula, so none was compared."], "values": {"formation_energy_eV_per_atom": -0.793, "energy_above_hull_meV_per_atom": 5, "cohesive_energy_eV_per_atom": 4.12, "band_gap_eV": 0.0, "states_at_fermi_level_per_eV_per_atom": 0.7, "unenhanced_sommerfeld_coefficient_mJ_per_K2_per_mol_of_atoms": 1.65, "density_g_per_cm3": 6.67, "volume_Å3_per_atom": 22.17, "magnetic_order": "none", "dimensions_of_bonding": 3, "is_polar": false, "nearest_neighbours_Å": {"Pd–Ga": 2.58, "Sc–Pd": 2.91, "Ba–Ga": 3.57}, "neighbours": {"Ba": "6 Ga at 3.57 Å, 6 Pd at 3.60 Å and 2 Sc at 3.84 Å", "Sc": "6 Pd at 2.91 Å, 6 Ga at 2.93 Å and 2 Ba at 3.84 Å", "Pd": "4 Ga (3 at 2.58 and 1 at 2.72 Å), 3 Sc at 2.91 Å and 3 Ba at 3.60 Å", "Ga": "4 Pd (3 at 2.58 and 1 at 2.72 Å), 3 Sc at 2.93 Å and 3 Ba at 3.57 Å"}, "shortest_distances_of_other_pairs_Å": {"Pd–Pd": 3.72, "Ga–Ga": 3.78}, "lowest_mixture_of_other_formulas": [{"formula": "BaPdGa", "space_group": "P2_13", "share_of_atoms": 0.5, "formation_energy_eV_per_atom": -0.705, "structure_is_from": "Alexandria"}, {"formula": "ScPdGa", "space_group": "Pnma", "share_of_atoms": 0.5, "formation_energy_eV_per_atom": -0.892, "structure_is_from": "the Materials Project"}], "energy_above_that_mixture_meV_per_atom": 5}, "structure": {"cell": {"a": 4.471, "c": 7.681}, "sites": [["Ba", "1a", 0, 0, 0], ["Sc", "1b", 0, 0, 0.5], ["Pd", "2d", "1/3", "2/3", 0.3257], ["Ga", "2d", "1/3", "2/3", 0.6796]], "relaxed_in": "r²SCAN", "before_relaxation": {"source": "a calculated one from the Alexandria database", "space_group": "P-3m1", "cell": {"a": 4.507, "c": 7.695}, "sites": [["Ba", "1a", 0, 0, 0], ["Sc", "1b", 0, 0, 0.5], ["Pd", "2d", "1/3", "2/3", 0.3239], ["Ga", "2d", "1/3", "2/3", 0.6813]]}}, "notes_on_the_results": {"notes": ["The formation energy is relative to bcc Ba, hcp Sc (ferromagnetic in r²SCAN, unlike the real metal; the moments lower that metal by about 40 meV per Sc atom), fcc Pd (ferromagnetic in r²SCAN, unlike the real metal; the moments lower that metal by about 10 meV per Pd atom) and α-Ga.", "No lower state came from starting with parallel or opposed spins."]}, "run_times": {"relaxation_and_ground_state": ["The learned potential PET-MAD, first guess at the structure, which DFT may not use (6 atoms): 12 s on 4 vCPUs (Intel Xeon).", "r²SCAN single point, 7 runs: from 7 s (6 atoms, 75 k-points, spin-polarised) to 19 s (6 atoms, 847 k-points) on 4 vCPUs (AMD EPYC), summing to 82 s.", "r²SCAN single point, 2 runs (12 atoms, 144 k-points, spin-polarised, light settings): 14 to 23 s each on 16 vCPUs (AMD EPYC).", "r²SCAN relaxation (6 atoms, 375 k-points, 4 steps): 14 s on 4 vCPUs (AMD EPYC).", "r²SCAN single point with band energies (6 atoms, 375 k-points, bands at 202 k-points): 17 s on 4 vCPUs (AMD EPYC).", "Together these used 18 vCPU-minutes."]}}